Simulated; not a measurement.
{"material": "amorphous Sb₁₅Se₅₄S₃₁", "nominal_atomic_percent": {"S": 31.0, "Sb": 15.0, "Se": 54.0}, "how_its_cells_were_made": "A learned potential (a NEP) cooled 6 melts of about 100 atoms (starting temperature 1200 K) at 0.7 K/ps, under 0.3 GPa, and another, PET-MAD, annealed them. VASP, in r²SCAN+rVV10 without spin, then relaxed each glass's atoms and volume at 0 K. The melts were cooled under a load, which was chosen to bring six trial glasses near their measured densities. So fast a quench leaves more disorder than a real glass has, and the composition may really crystallise or unmix.", "cell": "Number 5 of 6. One cell's values scatter about the glass's.", "atoms_in_the_cell": {"S": 31, "Sb": 14, "Se": 53}, "structure": {"method": "A learned potential's quench, last relaxed in r²SCAN+rVV10 by our DFT code.", "cubic_cell_side_angstrom": 14.248, "positions_angstrom": {"S": [[0.73, 1.08, 5.86], [12.85, 7.41, 12.32], [10.62, 7.72, 6.05], [2.02, 4.26, 6.63], [1.65, 12.07, 8.9], [11.74, 2.16, 4.69], [8.98, 5.48, 13.39], [6.67, 11.98, 4.99], [11.34, 1.55, 13.36], [8.58, 10.06, 11.29], [5.49, 11.34, 9.35], [9.02, 2.46, 6.98], [5.14, 2.41, 6.05], [4.66, 2.25, 12.6], [5.42, 0.52, 2.41], [10.08, 7.88, 4.1], [10.16, 5.29, 9.73], [8.64, 0.76, 9.67], [2.69, 13.43, 11.83], [0.05, 4.14, 3.49], [11.75, 2.66, 0.69], [12.59, 11.4, 9.04], [4.19, 5.8, 11.53], [6.17, 1.26, 11.62], [8.51, 7.3, 12.56], [12.3, 13.22, 4.41], [6.29, 13.19, 1.4], [3.99, 14.03, 3.7], [1.41, 10.29, 9.74], [8.03, 7.87, 8.69], [13.51, 10.07, 10.2]], "Sb": [[12.11, 0.72, 2.46], [8.73, 12.69, 1.83], [13.16, 5.42, 9.41], [4.32, 3.91, 7.85], [10.64, 2.04, 8.8], [6.02, 4.22, 4.62], [8.48, 5.32, 7.99], [12.83, 5.42, 4.97], [9.85, 7.9, 10.57], [1.89, 2.71, 4.43], [9.93, 0.51, 5.63], [0.97, 2.4, 7.9], [2.59, 1.64, 11.36], [7.96, 3.0, 11.5]], "Se": [[5.84, 9.74, 2.21], [11.61, 6.24, 1.2], [9.37, 0.85, 2.44], [7.8, 7.48, 4.45], [2.81, 6.49, 9.94], [4.93, 9.4, 8.44], [3.91, 9.38, 12.38], [1.98, 9.21, 1.45], [9.42, 13.79, 11.35], [3.58, 11.18, 6.07], [3.24, 6.3, 13.46], [6.69, 4.36, 9.58], [0.93, 13.51, 13.15], [2.14, 13.39, 2.65], [1.27, 4.6, 10.32], [9.13, 0.7, 13.38], [6.88, 13.34, 6.71], [13.33, 2.91, 11.19], [1.02, 7.11, 2.01], [3.3, 9.3, 4.71], [11.61, 0.0, 7.54], [1.85, 9.82, 13.42], [10.68, 3.98, 4.09], [2.38, 4.28, 0.08], [1.42, 11.92, 6.66], [8.69, 11.52, 4.2], [12.92, 9.13, 13.69], [12.26, 13.12, 0.5], [6.08, 7.85, 9.78], [10.24, 9.68, 7.04], [5.22, 11.17, 13.14], [12.76, 3.92, 7.31], [12.35, 10.72, 6.91], [7.43, 11.92, 8.53], [3.43, 1.34, 8.88], [10.69, 9.56, 0.02], [0.44, 7.56, 5.93], [13.48, 11.57, 1.73], [0.8, 1.08, 2.24], [13.91, 7.68, 8.13], [12.99, 5.63, 13.76], [7.05, 4.38, 13.53], [13.34, 13.3, 11.65], [5.63, 6.0, 6.41], [4.06, 3.48, 1.47], [13.1, 7.56, 2.75], [10.14, 11.02, 12.52], [13.66, 0.8, 10.14], [11.92, 11.25, 3.49], [6.9, 10.14, 0.11], [3.85, 5.01, 3.33], [6.59, 7.53, 2.5], [2.84, 7.37, 5.98]]}}, "density": {"method": "The volume that VASP's r²SCAN+rVV10 gave after the learned potential's quench.", "known_error": "It was about 4% under the measured density in 32 chalcogenide glasses and films.", "g_per_cm3": 3.95}, "thermal_conductivity": {"method": "Calculated by the harmonic theory of Allen and Feldman, in r²SCAN+rVV10 without spin, by our plane-wave PAW DFT code. That relaxed the cell's atoms again at its volume, to 0.003 eV/Å, and found its force constants by perturbation theory, at 300 eV and Γ. They were interpolated to 4×4×4 wavevectors. The long-ranged forces of the Born charges are left out in this cell, where the filled and empty levels at that k-point, which may be a defect's, lie within 0.5 eV, and the levels there are smeared by 0.05 eV. A mode's diffusivity sums its couplings to the others by the heat flux, and we gave that sum's delta function a Gaussian's standard deviation of 0.4 meV, which is four spacings of the lower half of the modes. The modes have Bose–Einstein statistics, and the structure is frozen at every temperature. Anharmonicity, the long free paths of sound waves, any electrons' heat and a film's interfaces are left out.", "known_error": "It usually reads low, and it failed its check on changes. For about 35 chalcogenide glasses and films at room temperature, it gave a median of about 0.75 of the measured value, and 0.6 to 1.15 for eight in ten. Most bulk selenides read about 0.7, as did Ge₂Sb₂Te₅, the best-measured film, while one laboratory's films and two Te-rich glasses mostly read high. It followed the changes among bulk Ge–Ga–Se glasses, but among like tellurides it did worse than assuming none. Other temperatures are unchecked, and many such glasses soften or crystallise below 600 K.", "cautions": ["Some of these results are doubtful; see the notes after them."], "at_300_k_w_per_m_k": 0.137, "along_x_y_and_z_at_300_k_w_per_m_k": [0.143, 0.133, 0.136], "by_temperature_w_per_m_k": {"100 K": 0.128, "150 K": 0.133, "200 K": 0.136, "250 K": 0.137, "300 K": 0.137, "400 K": 0.138, "500 K": 0.138, "600 K": 0.138}, "notes_on_the_results": {"cautions": ["In this cell, some interpolated modes away from Γ are imaginary, and are left out."]}}, "run_times": ["r²SCAN+rVV10 relaxation, perturbation theory and Allen–Feldman sums in our DFT code (98 atoms): 756 s on 16 vCPUs (AMD EPYC)."]}